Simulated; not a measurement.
{"formula": "CuAu2Zn", "space_group": "I-4m2", "property": "Mössbauer parameters", "of": {"nucleus": "197Au"}, "method": {"name": "r²SCAN", "program": "dft", "known_error": "Those of linear gold(I) were 11 to 38% too small, and those of square-planar gold(III) up to 1.9 mm/s off, most of all where the measured one is near zero."}, "notes": ["Spin–orbit coupling is left out, which can move the gradients at and beside Au. In our tests it moved some heavy elements' by next to nothing, and Bi's in Bi₂Se₃ by over half."], "structure": {"cell": {"a": 3.828, "c": 8.263}, "sites": [["Cu", "2a", 0, 0, 0], ["Au", "2b", 0, 0, 0.5], ["Au", "2c", 0, 0.5, 0.25], ["Zn", "2d", 0, 0.5, 0.75]], "relaxed_in": "r²SCAN", "starting_structure": "a calculated one from the Alexandria database"}, "values": {"sites": {"Au1": {"isomer_shift_mm_per_s": null, "quadrupole_splitting_mm_per_s": -0.27, "Vzz_1e21_V_per_m2": -2.5, "asymmetry": 0.06, "Vzz_axis": "along c"}, "Au2": {"isomer_shift_mm_per_s": null, "quadrupole_splitting_mm_per_s": -1.38, "Vzz_1e21_V_per_m2": -13.0, "asymmetry": 0.01, "Vzz_axis": "along c"}}}, "ground_state": {"method": "r²SCAN", "program": "dft", "energy_above_hull_meV_per_atom": 16, "magnetic_order": "none"}, "notes_on_the_results": {"notes": ["The parameters are for atoms at rest. Velocities are for the γ ray of 77.3 keV. The splitting has the sign of eQVzz, for the ground level's tabulated quadrupole moment Q of +547 mb (Stone, IAEA, INDC(NDS)-0833, 2021). A site's number counts its element's sites in the structure's order.", "At Au1 the isomer shift comes out as +1.38 mm/s.", "At Au2 the isomer shift comes out as +1.65 mm/s.", "By Löwdin's projections in the DFT code, Au1's d orbitals hold 9.77 electrons, and dxy + dx²−y² − (dxz + dyz)/2 − dz² is +0.01, with z along the axis of Vzz; Au2's d orbitals hold 9.78 electrons, and dxy + dx²−y² − (dxz + dyz)/2 − dz² is 0.00, with z along the axis of Vzz. These counts move charge from anions to cations, so they compare only between sites with like neighbours, and to about 0.03 electron. A positive imbalance makes Vzz more positive, but uneven p orbitals, which aren't counted, often outweigh it.", "The isomer shift is against a source in Pt, from the density at the nucleus by a straight line that is fitted to the measured shifts of 12 sites. It misses those by nearly a fifth of their range, so the shift isn't given as a value.", "The remaining notes are on the crystal's structure and ground state.", "The crystal's relaxation began in space group Imm2 with 4 atoms in the primitive cell, and ended within 0.03 Å of the higher symmetry of space group I-4m2.", "The crystal lies 16 meV per atom above another structure of this formula, one from the Materials Project in space group Fm-3m."]}, "run_times": {"this_property": ["r²SCAN single point with electric field gradients (4 atoms, 16,200 k-points): 6.2 min on 4 vCPUs (Intel Xeon).", "r²SCAN single point with electric field gradients on a coarser k-mesh as a check (4 atoms, 6,615 k-points): 80 s on 4 vCPUs (Intel Xeon).", "r²SCAN single point (4 atoms, 3,840 k-points): 1.7 min on 4 vCPUs (Intel Xeon).", "Together these used 37 vCPU-minutes."]}}